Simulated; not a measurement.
{"material": "amorphous Ge₄₉S₅₁", "nominal_atomic_percent": {"Ge": 49.0, "S": 51.0}, "how_its_cells_were_made": "A learned potential (a NEP) cooled 6 melts of about 100 atoms (starting temperature 1200 K) at 0.7 K/ps, under 0.3 GPa, and another, PET-MAD, annealed them. VASP, in r²SCAN+rVV10 without spin, then relaxed each glass's atoms and volume at 0 K. The melts were cooled under a load, which was chosen to bring six trial glasses near their measured densities. So fast a quench leaves more disorder than a real glass has, and the composition may really crystallise or unmix.", "cell": "Number 3 of 6. One cell's values scatter about the glass's.", "atoms_in_the_cell": {"Ge": 49, "S": 51}, "structure": {"method": "A learned potential's quench, last relaxed in r²SCAN+rVV10 by our DFT code.", "cubic_cell_side_angstrom": 13.371, "positions_angstrom": {"Ge": [[6.87, 9.58, 7.64], [9.28, 5.27, 3.63], [2.97, 10.23, 5.51], [0.21, 8.45, 0.81], [7.47, 12.48, 4.75], [7.59, 8.36, 5.53], [10.01, 6.4, 5.68], [12.91, 7.14, 9.18], [3.41, 0.75, 13.09], [3.55, 0.03, 8.68], [4.16, 13.11, 3.03], [0.98, 3.99, 10.92], [1.07, 7.0, 12.38], [12.0, 11.22, 3.55], [2.54, 2.16, 5.02], [6.94, 9.91, 11.61], [4.95, 9.14, 2.86], [12.24, 2.4, 6.22], [1.5, 6.23, 3.05], [10.75, 0.41, 5.91], [6.8, 11.15, 0.99], [4.36, 12.17, 6.56], [4.29, 6.33, 5.27], [1.22, 0.04, 7.64], [9.5, 3.92, 8.48], [9.98, 1.49, 11.28], [4.19, 12.61, 11.07], [10.92, 11.87, 7.55], [10.37, 12.45, 11.22], [5.23, 3.66, 1.11], [9.42, 6.47, 1.49], [10.29, 11.51, 0.07], [11.18, 8.44, 6.44], [12.48, 3.53, 2.51], [11.22, 4.59, 6.86], [6.04, 3.24, 6.38], [2.83, 3.92, 7.84], [2.78, 7.23, 10.55], [13.14, 0.92, 12.15], [8.97, 11.96, 9.2], [8.46, 4.52, 11.74], [7.82, 1.02, 8.38], [6.1, 5.88, 0.26], [12.49, 11.74, 1.17], [11.09, 8.33, 1.21], [4.61, 9.11, 10.62], [7.01, 4.3, 4.2], [3.1, 5.14, 1.35], [0.4, 10.64, 5.36]], "S": [[12.48, 6.76, 11.34], [5.05, 8.48, 5.25], [12.69, 5.85, 3.02], [4.78, 2.6, 12.61], [1.52, 8.08, 8.87], [5.45, 13.12, 1.25], [7.98, 2.32, 11.74], [12.59, 12.64, 10.76], [5.39, 5.75, 3.47], [1.57, 8.41, 2.61], [1.69, 1.71, 11.32], [3.13, 4.97, 10.16], [6.66, 5.76, 11.46], [6.65, 11.8, 6.99], [6.42, 12.12, 11.08], [10.58, 9.43, 3.09], [5.25, 0.28, 4.96], [8.1, 6.52, 6.87], [7.31, 3.55, 8.41], [3.25, 11.03, 3.28], [0.56, 10.49, 0.01], [10.13, 1.75, 8.99], [0.01, 0.41, 0.94], [3.06, 10.66, 11.2], [4.1, 6.9, 0.29], [11.69, 2.62, 12.14], [9.91, 5.21, 10.23], [1.25, 4.85, 13.25], [2.81, 1.49, 2.76], [8.63, 1.26, 6.09], [10.37, 3.32, 3.56], [13.24, 8.45, 5.71], [13.27, 11.44, 7.61], [8.63, 12.56, 1.08], [10.07, 10.36, 6.05], [4.91, 5.27, 7.13], [6.57, 2.68, 2.6], [8.31, 9.72, 9.43], [10.11, 9.38, 12.84], [7.42, 7.48, 1.18], [4.19, 2.18, 8.75], [4.76, 9.2, 8.34], [6.81, 10.47, 3.29], [2.11, 6.06, 5.23], [0.13, 1.93, 8.09], [9.43, 4.54, 0.36], [1.69, 0.01, 5.45], [13.03, 5.21, 8.05], [10.81, 13.17, 3.76], [11.15, 8.37, 8.7], [0.32, 3.04, 4.64]]}}, "density": {"method": "The volume that VASP's r²SCAN+rVV10 gave after the learned potential's quench.", "known_error": "It was about 4% under the measured density in 32 chalcogenide glasses and films.", "g_per_cm3": 3.61}, "thermal_conductivity": {"method": "Calculated by the harmonic theory of Allen and Feldman, in r²SCAN+rVV10 without spin, by our plane-wave PAW DFT code. That relaxed the cell's atoms again at its volume, to 0.003 eV/Å, and found its force constants by perturbation theory, at 300 eV and Γ. They were interpolated to 4×4×4 wavevectors, with the long-ranged forces of the Born charges. A mode's diffusivity sums its couplings to the others by the heat flux, and we gave that sum's delta function a Gaussian's standard deviation of 0.56 meV, which is four spacings of the lower half of the modes. The modes have Bose–Einstein statistics, and the structure is frozen at every temperature. Anharmonicity, the long free paths of sound waves, any electrons' heat and a film's interfaces are left out.", "known_error": "It usually reads low, and it failed its check on changes. For about 35 chalcogenide glasses and films at room temperature, it gave a median of about 0.75 of the measured value, and 0.6 to 1.15 for eight in ten. Most bulk selenides read about 0.7, as did Ge₂Sb₂Te₅, the best-measured film, while one laboratory's films and two Te-rich glasses mostly read high. It followed the changes among bulk Ge–Ga–Se glasses, but among like tellurides it did worse than assuming none. Other temperatures are unchecked, and many such glasses soften or crystallise below 600 K.", "at_300_k_w_per_m_k": 0.286, "along_x_y_and_z_at_300_k_w_per_m_k": [0.299, 0.278, 0.283], "by_temperature_w_per_m_k": {"100 K": 0.232, "150 K": 0.26, "200 K": 0.274, "250 K": 0.282, "300 K": 0.286, "400 K": 0.291, "500 K": 0.294, "600 K": 0.295}}, "dielectric_response": {"method": "Perturbation theory in r²SCAN+rVV10 by our DFT code, on one shifted k-point, with the ions' part from the harmonic modes at Γ. One soft mode can dominate that part in a cell.", "known_error": "These weren't checked against measurements, and defect levels in a quenched cell's gap can inflate them. In 99 chalcogenide cells the electronic constant was a median 6% above that of a method in VASP, and the static one 9%. In this cell, the program warned that the k-points may be too few for this response.", "electronic_dielectric_constant": 8.83, "static_dielectric_constant": 17.7, "mean_born_charges_e": {"Ge": 2.11, "S": -2.03}}, "run_times": ["r²SCAN+rVV10 relaxation, perturbation theory with a field and Allen–Feldman sums in our DFT code (100 atoms): 641 s on 16 vCPUs (AMD EPYC)."]}